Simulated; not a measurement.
{"formula": "Pt6CdSn", "space_group": "P4/mmm", "property": "relaxed structure and formation energy", "method": {"name": "r²SCAN", "program": "our DFT code", "known_error": "On alloys and other crystals with few anions or none in our tests, it missed measured formation enthalpies by 0.05 eV per atom and volumes by 1.5% on average. Its competing phases and elements may have used any of our builds. Put on one zero, their energies agreed within 0.13 meV per atom in nine of ten, but about one magnetic run in fifty ended in another state."}, "notes": ["A learned potential took the relaxation's first steps, and DFT finished it. No distortion of lower symmetry was looked for, except any that an order of spins or orbitals brings, so the crystal may be unstable against one.", "The values with spin–orbit coupling rest on a further run, with no atom moved. All the others leave it out. In our tests on six compounds, our DFT code and VASP differed by 0.01 eV per atom on average in the coupling's effect on the formation energy.", "The hull is built from a list of measured and predicted phases of these elements, in the same method. Most of those were relaxed by a learned potential and then loosely by DFT, which in a few left the potential's cell as it was.", "In our tests the cohesive energies of 22 transition metals missed by 0.4 eV per atom on average, and a compound carries its elements' errors in proportion.", "The states at the Fermi level are averaged over about 0.1 eV.", "A label such as Pt1 counts that element's sites, in the structure's order.", "The formation energy is relative to fcc Pt, hcp Cd and grey Sn.", "r²SCAN puts grey tin, the reference for Sn, about 0.1 eV per atom too far below white tin, the metal (against the real difference in Mehl et al., arXiv:2010.07168). So a metal's formation energy can be about 0.1 eV too high for each Sn atom, as our fit to measured intermetallics also finds, with a wide scatter. That changes its energy above the hull only where elemental Sn is a competing phase."], "structure": {"cell": {"a": 5.661, "c": 4.032}, "sites": [["Pt", "2e", 0, 0.5, 0.5], ["Pt", "4j", 0.2511, 0.2511, 0], ["Cd", "1b", 0, 0, 0.5], ["Sn", "1d", 0.5, 0.5, 0.5]], "relaxed_in": "r²SCAN", "before_relaxation": {"source": "a guess, made by putting other elements into another crystal's structure, and relaxing or resizing it with learned potentials", "space_group": "P4/mmm", "cell": {"a": 5.671, "c": 4.011}, "sites": [["Pt", "2e", 0, 0.5, 0.5], ["Pt", "4j", 0.2527, 0.2527, 0], ["Cd", "1b", 0, 0, 0.5], ["Sn", "1d", 0.5, 0.5, 0.5]]}}, "values": {"formation_energy_eV_per_atom": -0.326, "energy_above_hull_meV_per_atom": 0, "cohesive_energy_eV_per_atom": 5.13, "band_gap_eV": 0.0, "states_at_fermi_level_per_eV_per_atom": 0.75, "unenhanced_sommerfeld_coefficient_mJ_per_K2_per_mol_of_atoms": 1.77, "density_g_per_cm3": 18.01, "volume_Å3_per_atom": 16.15, "magnetic_order": "none", "formation_energy_with_spin_orbit_eV_per_atom": -0.29, "band_gap_with_spin_orbit_eV": 0.0, "states_at_fermi_level_with_spin_orbit_per_eV_per_atom": 0.7, "dimensions_of_bonding": 3, "is_polar": false, "nearest_neighbours_Å": {"Pt–Pt": 2.82, "Pt–Cd": 2.83, "Pt–Sn": 2.83}, "neighbours": {"Pt1": "2 Cd at 2.83 Å, 2 Sn at 2.83 Å and 8 Pt at 2.84 Å [cuboctahedron]", "Pt2": "8 Pt (2 at 2.82 and 6 at 2.84 Å), 2 Sn at 2.83 Å and 2 Cd at 2.85 Å [cuboctahedron]", "Cd": "12 Pt (4 at 2.83 and 8 at 2.85 Å) [cuboctahedron]", "Sn": "12 Pt at 2.83 Å [cuboctahedron]"}, "lowest_mixture_of_other_formulas": [{"formula": "Pt12CdSn3", "space_group": "P4/mmm", "share_of_atoms": 0.667, "formation_energy_eV_per_atom": -0.362, "structure_is_from": "Alexandria"}, {"formula": "Pt3Cd", "space_group": "Cmmm", "share_of_atoms": 0.333, "formation_energy_eV_per_atom": -0.243, "structure_is_from": "the Materials Project"}], "energy_above_that_mixture_meV_per_atom": -4}, "notes_on_the_results": {"notes": ["Another structure of this formula, one from Alexandria in space group P4/mmm too but with its atoms arranged differently, lies 7 meV per atom above the crystal.", "The relaxed crystal is itself among the listed phases, one built by analogy with a form of Pd₆CdSn.", "No lower state came from starting with parallel or opposed spins."]}, "run_times": {"relaxation_and_ground_state": ["The learned potential PET-MAD, first guess at the structure, which DFT may not use (8 atoms): 11 s on 4 vCPUs (AMD EPYC).", "Our DFT code, r²SCAN single point, 10 runs (8 atoms): from 9 s (250 k-points, light settings) to 22 s (250 k-points, spin-polarised, light settings) on 4 vCPUs (Intel Xeon), summing to 2.6 min.", "Our DFT code, r²SCAN single point, 2 runs (16 atoms, spin-polarised, light settings): 6 s (5×5×5 k-mesh) and 8 s (160 k-points) on 16 vCPUs (AMD EPYC).", "Our DFT code, r²SCAN relaxation (8 atoms, 300 k-points, 5 steps): 21 s on 4 vCPUs (Intel Xeon).", "Our DFT code, r²SCAN single point with band energies (8 atoms, 350 k-points, bands at 176 k-points): 21 s on 4 vCPUs (Intel Xeon).", "Our DFT code, r²SCAN single point with density of states (8 atoms, 175 k-points, 1,400-point k-mesh for the density of states): 13 s on 4 vCPUs (Intel Xeon).", "Our DFT code, r²SCAN+SOC single point with density of states (8 atoms, 175 k-points, 1,400-point k-mesh for the density of states): 26 s on 16 vCPUs (Intel Xeon).", "Together these used 25 vCPU-minutes."]}}